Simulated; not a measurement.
{"formula": "Ba2Pd4Bi3Sb", "space_group": "P-4m2", "property": "electric field gradients and quadrupole couplings", "method": {"name": "r²SCAN+rVV10", "program": "our DFT code", "known_error": "In our tests on 74 crystals, 83 quadrupole couplings of various elements lay typically 10% from the measured ones, and within 25% four times in five, though small ones can be far off."}, "notes": ["The gradients are for atoms at rest. Vzz is the tensor's principal value of largest size. A coupling is the size of eQVzz/h, for the isotope's tabulated quadrupole moment Q (Stone, IAEA, INDC(NDS)-0833, 2021, and for Bi arXiv:2503.19488). A site's number counts its element's sites in the structure's order. The gradients are calculated with harder PAW data than usual, which can change the gradients at elements other than Bi by about a tenth.", "Spin–orbit coupling is left out, which can move the gradients at and beside Bi and Sb. In our tests it moved some heavy elements' by next to nothing, and Bi's in Bi₂Se₃ by over half."], "caution": "Some of these results are doubtful; see the notes after them.", "structure": {"cell": {"a": 4.869, "c": 10.806}, "sites": [["Ba", "2g", 0, 0.5, 0.2448], ["Pd", "1a", 0, 0, 0], ["Pd", "1b", 0.5, 0.5, 0], ["Pd", "2g", 0, 0.5, 0.6191], ["Bi", "1c", 0.5, 0.5, 0.5], ["Bi", "2g", 0, 0.5, 0.876], ["Sb", "1d", 0, 0, 0.5]], "relaxed_in": "r²SCAN+rVV10", "starting_structure": "a calculated one from the Alexandria database"}, "values": {"sites": {"Ba": {"Vzz_1e21_V_per_m2": 0.31, "asymmetry": 0.91, "isotope": "137Ba", "quadrupole_coupling_size_MHz": 1.77, "highest_NQR_line_MHz": 0.997}, "Pd1": {"Vzz_1e21_V_per_m2": 1.48, "asymmetry": 0.0, "isotope": "105Pd", "quadrupole_coupling_size_MHz": 23.6, "highest_NQR_line_MHz": 7.09}, "Pd2": {"Vzz_1e21_V_per_m2": 0.97, "asymmetry": 0.0, "isotope": "105Pd", "quadrupole_coupling_size_MHz": 15.5, "highest_NQR_line_MHz": 4.65}, "Pd3": {"Vzz_1e21_V_per_m2": 0.98, "asymmetry": 0.69, "isotope": "105Pd", "quadrupole_coupling_size_MHz": 15.6, "highest_NQR_line_MHz": 4.35}, "Bi1": {"Vzz_1e21_V_per_m2": -57.1, "asymmetry": 0.0, "Vzz_axis": "along c", "isotope": "209Bi", "quadrupole_coupling_size_MHz": 582, "highest_NQR_line_MHz": 97.0}, "Bi2": {"Vzz_1e21_V_per_m2": 10.6, "asymmetry": 0.3, "Vzz_axis": "along c (towards a neighbouring Pd)", "isotope": "209Bi", "quadrupole_coupling_size_MHz": 108, "highest_NQR_line_MHz": 17.9}, "Sb": {"Vzz_1e21_V_per_m2": -17.7, "asymmetry": 0.0, "isotope": "121Sb", "quadrupole_coupling_size_MHz": 232, "highest_NQR_line_MHz": 69.7}}}, "ground_state": {"method": "r²SCAN+rVV10", "program": "our DFT code", "energy_above_hull_meV_per_atom": 22, "magnetic_order": "none"}, "notes_on_the_results": {"notes": ["By Löwdin's projections, Bi1's p orbital along the axis of Vzz holds 1.25 electrons, and the two across it 0.99 each on average; Bi2's p orbital along the axis of Vzz holds 1.11 electrons, and the two across it 1.16 each on average. These counts move charge from anions to cations, so they compare only between sites with like neighbours, and to about 0.03 electron. In our tests such counts followed large changes of a gradient, but not always those of about 10%.", "The gradient at Pd1, Pd2 and Pd3 is what is left of large parts that cancel. In our repeats of gradients over 0.3 × 10²¹ V/m² that passed our other checks, our DFT code's and VASP's sizes differed by over a quarter at 3 of 36 sites of Pd and 12 of 55 of Pt.", "At Ba, Pd1, Pd2, Pd3 and Sb, a coarser mesh of k-points may change the gradient by up to a quarter, or by 0.04 × 10²¹ V/m² where it is small.", "Where the asymmetry is near 1, Vzz's sign and axis say little."]}, "run_times": {"this_property": ["Our DFT code, r²SCAN+rVV10 single point with electric field gradients, 2 runs (10 atoms, 800 eV cutoff): 62 s (726 k-points) and 98 s (1,568 k-points) on 16 vCPUs (AMD EPYC).", "Our DFT code, r²SCAN+rVV10 single point (10 atoms, 384 k-points): 58 s on 4 vCPUs (AMD EPYC).", "Together these used 47 vCPU-minutes."]}}